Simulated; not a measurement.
{"formula": "TaNbNi14", "space_group": "P4/mmm", "property": "electric field gradients and quadrupole couplings", "method": {"name": "r²SCAN", "program": "dft", "known_error": "In our tests on 74 crystals, none a known magnet or with a U, 83 quadrupole couplings lay typically 10% from the measured ones, but small ones can be far off, and in four salts with nearly degenerate d orbitals Fe's Mössbauer splittings were mostly 1.6 to 3 times too large."}, "notes": ["Spin–orbit coupling is left out, which can move the gradients at and beside Ta. In our tests it moved some heavy elements' by next to nothing, and Bi's in Bi₂Se₃ by over half.", "The gradients are those of the magnetic state, whose order, uneven filling of the orbitals or slight distortion can give a site a gradient or an asymmetry that the structure's symmetry forbids.", "The remaining notes are on the crystal's structure and ground state.", "r²SCAN can give a metal moments that are too large, or that the real one lacks, and can choose the wrong order."], "caution": "Some of these results are doubtful; see the notes after them.", "structure": {"cell": {"a": 5.066, "c": 7.045}, "sites": [["Ta", "1a", 0, 0, 0], ["Nb", "1c", 0.5, 0.5, 0], ["Ni", "1b", 0, 0, 0.5], ["Ni", "1d", 0.5, 0.5, 0.5], ["Ni", "2e", 0, 0.5, 0.5], ["Ni", "2f", 0, 0.5, 0], ["Ni", "8r", 0.2498, 0.2498, 0.2586]], "relaxed_in": "r²SCAN", "starting_structure": "a calculated one from the Alexandria database"}, "values": {"sites": null}, "ground_state": {"method": "r²SCAN", "program": "dft", "energy_above_hull_meV_per_atom": 33, "magnetic_order": "ferromagnetic", "kind_of_order_is_decided_in_this_method": false}, "notes_on_the_results": {"notes": ["The gradients are for atoms at rest. Vzz is the tensor's principal value of largest size, in 10²¹ V/m², and η its asymmetry. C_Q is the size of eQVzz/h, for ⁹³Nb, which has spin 9/2 and Q = −320 mb (Stone, IAEA, INDC(NDS)-0833, 2021). A site's number counts its element's sites in the structure's order. None is given as a value, since a gradient at Nb didn't settle.", "The gradient at Nb didn't settle, since its Vzz of about −0.50 changes by 0.36 on a coarser mesh of k-points.", "Vzz at other sites: Ta −0.96, Ni1 −4.90, Ni2 −5.07, Ni3 +1.41 to +1.61, Ni4 −4.44, Ni5 +0.66. Vzz at Ta, Ni1, Ni2, Ni3 and Ni5 is unsure, since it changes much with the k-points.", "At another element's site that isn't called unsure, a coarser mesh of k-points may change the gradient by up to a quarter, or by 0.04 × 10²¹ V/m² where it is small.", "The remaining notes are on the crystal's structure and ground state.", "The magnetic order is undecided, since no other order was obtained on this structure.", "A distortion to a lower symmetry shifts atoms by up to 0.01 Å, which is averaged out in the structure that is given."]}, "run_times": {"this_property": ["r²SCAN single point with electric field gradients, 2 runs (16 atoms, spin-polarised): 4.4 min (490 k-points) and 5.1 min (972 k-points) on 32 vCPUs.", "r²SCAN single point with electric field gradients, with its SCF unconverged (16 atoms, 490 k-points, spin-polarised): 4.5 min on 16 vCPUs (Intel Xeon).", "Together these used 6.2 vCPU-hours."]}}